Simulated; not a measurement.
{"material": "SrCd2", "space_group": "Imma (74)", "method": "Plane-wave PAW DFT in our DFT code, on a perfect, fully ordered crystal, which may really be disordered, or stable only at another pressure or temperature. The main method, r²SCAN, relaxed it at 0 K within its space group, and searched its primitive cell for a lower electronic or magnetic state. Its Fermi surface is in r²SCAN, PBEsol, LAK (the meta-GGA of Lebeda, Aschebrock and Kümmel), HSE06 and r²SCAN with spin–orbit coupling, all from that structure and any moments, with no further search. Spin–orbit coupling is left out unless it's named. The interpolated bands were cut into sheets at a row of energies, for a thermal mean at 295 K, and Chambers's formula was summed over the electrons' semiclassical orbits on them, without magnetic breakdown. Except in any section on phonons, the scattering isn't calculated. Every state is assumed to have either the same mean free path λ or the same relaxation time, whose size then cancels from the weak-field Hall coefficient. In r²SCAN, PBEsol, LAK, HSE06 and r²SCAN with spin–orbit coupling the sheets are the program's coarser ones, since the run with the usual ones failed. The Hall tensors for assumed scattering in r²SCAN, PBEsol, LAK, HSE06 and r²SCAN with spin–orbit coupling, at 295 K, and any bands' parts of them, come instead from further runs, in which our own code summed the weak-field limit of Chambers's formula over the sheets' triangles, with no orbits. Those sheets were cut at the usual accuracy, though in PBEsol and LAK without the program's optional refinement.", "definitions": "The Hall tensor R is that of E = (R B) × J, and is negative for electrons. Its mean is a third of its trace. The Hall density is 1/|eR|, from that mean, and counts the carriers only for a single round pocket. ρλ is the resistivity times an equal path, and its mean is that of the mean conductivity. The Hall mobility is the size of the mean R over the mean resistivity, so in an anisotropic metal it mixes directions. It's left out where the anisotropy is extreme, or puts it above the mobility for every choice of axes. The ballistic conductance is per area of the named plane. x lies along a, y in the plane of a and b, and z at right angles to both.", "tests": "Our tests, as shares of a Hall tensor's largest component (or of 0.5e-10 m³/C, if that is more), for assumed scattering: in the main method, finer meshes and sheets moved about 4,000 metals' tensors at 0 K by a median 0.3%, about one in 100 by over 10%, and the worst by 56%. Our own sum over the triangles stands in for the orbits where the usual sheets failed, where ρλ differs over tenfold between directions, or where the tensors at 0 and 295 K lie very far apart. In PBEsol, VASP with BoltzTraP2 repeated 131 cells of up to 8 atoms within a median 2.5% for equal paths and 5% for equal times, though a tenth were over about 20% off, and the worst 73%. The finer settings moved the mean transverse magnetoresistance at 100 T nm by a median 0.3% of itself and up to 20%, where it's over 0.001%. HSE06's k-mesh is twice as coarse as the others', and neither it nor the phonons' meshes were tested.", "lab_check": "Our Hall coefficients missed their lab check, which was fixed beforehand for equal paths. In 15 nonmagnetic compounds at room temperature, two of them silicides and none an aluminide, the main method's differed from the measured ones by a median 59%, with one sign wrong, and 5 of 14 elements' signs were wrong too. For equal times the compounds' differed by 57%, with no sign wrong. With the phonons' own scattering they differed by 39%, with no sign wrong, in the 14 that gave a value. Most of the measurements are of films or were read off figures, and three doubtful ones were left out. Other studies of three of our worst misses, which we looked for only afterwards, differ from those used by up to tenfold and lie nearer to ours, so these figures may overstate our errors up to twofold.", "series": ["Crystals in Imma with 4 Cd and 2 X in the primitive cell: Hall coefficients", "Crystals in Imma with 2 Sr and 4 X in the primitive cell: Hall coefficients"], "doubts": ["Some of these results are doubtful; see the notes after them."], "with_the_phonons'_scattering": "Its phonons weren't calculated, so its stability is unchecked too.", "Hall_coefficient_at_295_K_for_assumed_scattering_1e-10_m3_C": {"r²SCAN": {"equal_mean_free_paths": {"field along a": -2.27, "field along b": 2.38, "field along c": 0.772, "mean": 0.294}, "equal_relaxation_times": {"field along a": -2.64, "field along b": 6.96, "field along c": 2.3, "mean": 2.21}}, "PBEsol": {"equal_mean_free_paths": {"field along a": -1.53, "field along b": 2.67, "field along c": 0.864, "mean": 0.666}, "equal_relaxation_times": {"field along a": -2.73, "field along b": 6.41, "field along c": 1.34, "mean": 1.67}}, "LAK": {"equal_mean_free_paths": {"field along a": -2.89, "field along b": 1.62, "field along c": 1.27, "mean": -0.001}, "equal_relaxation_times": {"field along a": -2.75, "field along b": 6.17, "field along c": 2.52, "mean": 1.98}}, "HSE06": {"equal_mean_free_paths": {"field along a": -2.29, "field along b": 1.4, "field along c": 1.14, "mean": 0.083}, "equal_relaxation_times": {"field along a": -2.15, "field along b": 5.62, "field along c": 2.05, "mean": 1.84}}, "r²SCAN with spin–orbit coupling": {"equal_mean_free_paths": {"field along a": -2.22, "field along b": 2.26, "field along c": 0.821, "mean": 0.288}, "equal_relaxation_times": {"field along a": -2.6, "field along b": 7.81, "field along c": 2.7, "mean": 2.64}}}, "its_mean_for_equal_paths": {"sign": "It's within 0.05e-10 m³/C of zero in at least one method, so its sign is unsure.", "range_across_methods_1e-10_m3_C": 0.667, "as_percent_of_their_mean_size": 250.0}, "from_that_mean": {"r²SCAN": {"sign": "as of holes", "Hall_density_1e22_per_cm3": 21.2, "Hall_density_per_atom": 6.15, "Hall_mobility_for_each_nm_of_path_cm2_V_s": 0.144}, "PBEsol": {"sign": "as of holes", "Hall_density_1e22_per_cm3": 9.37, "Hall_density_per_atom": 2.72, "Hall_mobility_for_each_nm_of_path_cm2_V_s": 0.342}, "r²SCAN with spin–orbit coupling": {"sign": "as of holes", "Hall_density_1e22_per_cm3": 21.6, "Hall_density_per_atom": 6.28, "Hall_mobility_for_each_nm_of_path_cm2_V_s": 0.136}}, "by_band_in_r²SCAN_for_equal_paths": {"about": "The bands near the Fermi level, upwards in energy, but for those with next to no part. Two that a screw axis sticks together on a face of the zone count as one.", "bands": [{"percent_of_the_conductivity": 0.1, "part_of_the_mean_Hall_coefficient_1e-10_m3_C": 0.07}, {"percent_of_the_conductivity": 45.5, "part_of_the_mean_Hall_coefficient_1e-10_m3_C": 8.36}, {"percent_of_the_conductivity": 47.6, "part_of_the_mean_Hall_coefficient_1e-10_m3_C": -6.39}, {"percent_of_the_conductivity": 6.8, "part_of_the_mean_Hall_coefficient_1e-10_m3_C": -1.74}]}, "magnetoresistance": {"about": "The rise of the resistivity in a field, in % and to no finer than 0.001, for equal paths. It depends only on the field times the path. A mean is over fields and currents along x, y and z. These values have no lab check.", "transverse_mean": {"r²SCAN": {"100 T nm": 3.3, "1000 T nm": 74.0}, "PBEsol": {"100 T nm": 3.3, "1000 T nm": 78.0}, "LAK": {"100 T nm": 3.1, "1000 T nm": 69.0}, "HSE06": {"100 T nm": 3.3, "1000 T nm": 73.0}, "r²SCAN with spin–orbit coupling": {"100 T nm": 3.0, "1000 T nm": 72.0}}, "longitudinal_mean": {"r²SCAN": {"100 T nm": 1.8, "1000 T nm": 28.0}, "PBEsol": {"100 T nm": 1.9, "1000 T nm": 30.0}, "LAK": {"100 T nm": 1.7, "1000 T nm": 26.0}, "HSE06": {"100 T nm": 2.0, "1000 T nm": 29.0}, "r²SCAN with spin–orbit coupling": {"100 T nm": 1.5, "1000 T nm": 25.0}}, "in_r²SCAN_at_100_T_nm": {"field along x": {"current along x": 1.8, "current along y": 3.8, "current along z": 3.5}, "field along y": {"current along x": 2.6, "current along y": 1.7, "current along z": 3.4}, "field along z": {"current along x": 2.9, "current along y": 3.4, "current along z": 1.8}}}, "Fermi_surface": {"r²SCAN": {"rho_lambda_1e-16_ohm_m2": {"along a": 19.4, "along b": 21.7, "along c": 20.2, "mean": 20.4}, "mean_speed_1e5_m_s": 5.93, "ballistic_conductance_1e15_S_m2": {"(001)": 0.364, "(100)": 0.377, "(010)": 0.357, "(110)": 0.372, "(101)": 0.381, "(011)": 0.364, "(111)": 0.373}}, "PBEsol": {"rho_lambda_1e-16_ohm_m2": {"along a": 18.4, "along b": 20.6, "along c": 19.6, "mean": 19.5}, "mean_speed_1e5_m_s": 5.56, "ballistic_conductance_1e15_S_m2": {"(001)": 0.38, "(100)": 0.399, "(010)": 0.374, "(110)": 0.393, "(101)": 0.397, "(011)": 0.379, "(111)": 0.39}}, "LAK": {"rho_lambda_1e-16_ohm_m2": {"along a": 19.4, "along b": 21.0, "along c": 20.6, "mean": 20.3}, "mean_speed_1e5_m_s": 6.1, "ballistic_conductance_1e15_S_m2": {"(001)": 0.359, "(100)": 0.378, "(010)": 0.363, "(110)": 0.374, "(101)": 0.38, "(011)": 0.367, "(111)": 0.374}}, "HSE06": {"rho_lambda_1e-16_ohm_m2": {"along a": 19.0, "along b": 20.9, "along c": 19.7, "mean": 19.8}, "mean_speed_1e5_m_s": 6.77, "ballistic_conductance_1e15_S_m2": {"(001)": 0.376, "(100)": 0.389, "(010)": 0.37, "(110)": 0.382, "(101)": 0.389, "(011)": 0.376, "(111)": 0.382}}, "r²SCAN with spin–orbit coupling": {"rho_lambda_1e-16_ohm_m2": {"along a": 19.9, "along b": 23.0, "along c": 21.1, "mean": 21.3}, "mean_speed_1e5_m_s": 5.85, "ballistic_conductance_1e15_S_m2": {"(001)": 0.347, "(100)": 0.364, "(010)": 0.338, "(110)": 0.357, "(101)": 0.368, "(011)": 0.347, "(111)": 0.359}}}, "at_0_K": {"Hall_coefficient_1e-10_m3_C": {"r²SCAN": {"equal_mean_free_paths": {"field along a": -1.18, "field along b": 3.24, "field along c": 1.7, "mean": 1.25}, "equal_relaxation_times": {"field along a": -2.56, "field along b": 7.49, "field along c": 2.42, "mean": 2.45}}}, "largest_change_of_a_component_with_finer_meshes_and_sheets_in_r²SCAN": {"equal_mean_free_paths": {"1e-10_m3_C": 0.014, "percent_of_the_largest_component": 0.4}, "equal_relaxation_times": {"1e-10_m3_C": 0.009, "percent_of_the_largest_component": 0.1}}}, "copper_calculated_likewise": {"Hall_coefficient_at_295_K_1e-10_m3_C": {"with_the_phonons'_scattering": {"r²SCAN": -0.399, "PBEsol": -0.389, "RPBE": -0.477}, "equal_mean_free_paths": {"r²SCAN": -0.357, "PBEsol": -0.358, "LAK": -0.35, "HSE06": -0.375}, "equal_relaxation_times": {"r²SCAN": -0.452, "PBEsol": -0.453, "LAK": -0.444, "HSE06": -0.472}}, "transverse_magnetoresistance_at_100_T_nm_percent": {"r²SCAN": 0.027, "PBEsol": 0.027, "LAK": 0.027, "HSE06": 0.028}}, "structure_in_r²SCAN": {"conventional_cell": {"lengths_A": [5.0888, 8.0996, 8.4481], "angles_deg": [90.0, 90.0, 90.0]}, "primitive_vectors_A": [[-2.5444, 4.0498, 4.224], [2.5444, -4.0498, 4.224], [2.5444, 4.0498, -4.224]], "fractional_sites": [["Sr", 0.2977, 0.0477, 0.25], ["Sr", 0.7023, 0.9523, 0.75], ["Cd", 0.7226, 0.6644, 0.0581], ["Cd", 0.1063, 0.6644, 0.4419], ["Cd", 0.8937, 0.3356, 0.5581], ["Cd", 0.2774, 0.3356, 0.9419]]}, "notes_on_the_results": {"doubts": ["In HSE06 the program warned of a possible lower state, with a gap or unpaired spins, though true metals can get that warning too. None was searched for.", "In r²SCAN its bands' parts of the mean Hall coefficient for equal paths nearly cancel, so unequal scattering could change even its sign."]}, "run_times": ["r²SCAN relaxation of the crystal, with a search for lower electronic states, in our DFT code (6 atoms): 1,172 s on 32 vCPUs (Intel Xeon).", "r²SCAN Fermi sheets at 295 K, with their orbits in a magnetic field, in our DFT code, in which at least one calculation stopped for want of memory: 143 s on 16 vCPUs (Intel Xeon).", "r²SCAN Fermi sheets at 295 K, with their orbits in a magnetic field, in our DFT code (6 atoms): 52 s on 16 vCPUs (Intel Xeon).", "r²SCAN Fermi sheets at 0 K, with their orbits in a magnetic field, in our DFT code, 2 runs (6 atoms): 67 to 156 s each on 16 vCPUs (AMD EPYC 9755, Intel Xeon).", "PBEsol Fermi sheets at 295 K, with their orbits in a magnetic field, in our DFT code, in which at least one calculation stopped for want of memory: 63 s on 16 vCPUs (Intel Xeon).", "PBEsol Fermi sheets at 295 K, with their orbits in a magnetic field, in our DFT code (6 atoms): 45 s on 16 vCPUs (Intel Xeon).", "LAK Fermi sheets at 295 K, with their orbits in a magnetic field, in our DFT code, in which at least one calculation stopped for want of memory: 89 s on 16 vCPUs (Intel Xeon).", "LAK Fermi sheets at 295 K, with their orbits in a magnetic field, in our DFT code (6 atoms): 99 s on 16 vCPUs (Intel Xeon).", "HSE06 Fermi sheets at 295 K, with their orbits in a magnetic field, in our DFT code, in which at least one calculation stopped for want of memory: 104 s on 16 vCPUs (Intel Xeon).", "HSE06 Fermi sheets at 295 K, with their orbits in a magnetic field, in our DFT code (6 atoms): 52 s on 16 vCPUs (Intel Xeon).", "r²SCAN with spin–orbit coupling Fermi sheets at 295 K, with their orbits in a magnetic field, in our DFT code, in which at least one calculation stopped for want of memory: 222 s on 16 vCPUs (Intel Xeon).", "r²SCAN with spin–orbit coupling Fermi sheets at 295 K, with their orbits in a magnetic field, in our DFT code (6 atoms): 127 s on 16 vCPUs (Intel Xeon).", "r²SCAN Fermi sheets at 295 K, for the sum over their triangles, in our DFT code (6 atoms): 295 s on 16 vCPUs (AMD EPYC).", "PBEsol Fermi sheets at 295 K, for the sum over their triangles, in our DFT code (6 atoms): 62 s on 16 vCPUs (AMD EPYC).", "LAK Fermi sheets at 295 K, for the sum over their triangles, in our DFT code (6 atoms): 41 s on 16 vCPUs (AMD EPYC).", "HSE06 Fermi sheets at 295 K, for the sum over their triangles, in our DFT code, 2 runs (6 atoms): 274 to 560 s each on 16 vCPUs (AMD EPYC, Intel Xeon).", "r²SCAN with spin–orbit coupling Fermi sheets at 295 K, for the sum over their triangles, in our DFT code, 2 runs (6 atoms): 211 to 815 s each on 16 vCPUs (AMD EPYC, Intel Xeon)."]}